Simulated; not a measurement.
{"formula": "C12H6N4O2S", "space_group": "P-1", "property": "orbital make-up of the electronic states", "method": {"name": "r²SCAN+rVV10, with Löwdin's projections of the states", "program": "our DFT code", "known_error": "In our tests on 61 crystals, our DFT code and VASP agreed within 0.05 eV on a centre and 1 point on a share nine times in ten, but another choice of orbitals often changes a share by 10 to 60% of itself, and typically moves a centre by 0.1 eV, or by 0.3 for an early metal's d and 0.7 for a metal's p."}, "notes": ["Our DFT code projects the states on free atoms' orbitals, made orthogonal by Löwdin's method, and our own script averages over energy, so counts and shares are approximate.", "A shell's centre is the mean energy of the middle 80% of its filled states, over all its element's atoms, and its marks are the means around their 10% and 90% points. Its count includes its share of the bonds, so a formally empty shell has one too.", "Energies are from the valence-band top, and states are counted down to −12 eV. A shell may have gaps between its marks, so its centre is a mean and needn't be a level. Weight in a distant band can pull a mark far out, and the centre too.", "The shares of the highest filled and the lowest empty state are means over any states that are degenerate with them. Those within 0.3 eV can differ, since a flatter band nearby can outweigh that state.", "The rest of the states lies in shells that aren't named, such as most elements' outer s, or in no orbital, as between the atoms."], "caution": "Some of these results are doubtful; see the notes after them.", "structure": {"cell": {"a": 5.013, "b": 8.724, "c": 12.353, "alpha": 71.47, "beta": 87.76, "gamma": 87.41}, "sites": [["C", "2i", 0.0483, 0.2538, 0.048], ["C", "2i", 0.069, 0.025, 0.2605], ["C", "2i", 0.0774, 0.9064, 0.3773], ["C", "2i", 0.0902, 0.6987, 0.597], ["C", "2i", 0.0977, 0.3243, 0.4746], ["C", "2i", 0.1049, 0.2198, 0.5867], ["C", "2i", 0.1179, 0.9875, 0.8184], ["C", "2i", 0.1277, 0.8707, 0.9261], ["C", "2i", 0.2321, 0.2535, 0.13], ["C", "2i", 0.2693, 0.8227, 0.5529], ["C", "2i", 0.2783, 0.2446, 0.6691], ["C", "2i", 0.2828, 0.126, 0.7882], ["H", "2i", 0.0499, 0.3473, 0.9658], ["H", "2i", 0.1022, 0.6218, 0.6849], ["H", "2i", 0.2384, 0.421, 0.4467], ["H", "2i", 0.2716, 0.8811, 0.9865], ["H", "2i", 0.3775, 0.3475, 0.1119], ["H", "2i", 0.4251, 0.8432, 0.6053], ["O", "2i", 0.1633, 0.6597, 0.2229], ["O", "2i", 0.4229, 0.467, 0.8262], ["N", "2i", 0.2438, 0.1433, 0.2333], ["N", "2i", 0.2636, 0.9241, 0.4461], ["N", "2i", 0.4265, 0.3673, 0.6541], ["N", "2i", 0.4333, 0.1656, 0.8566], ["S", "2i", 0.4499, 0.6524, 0.2177]], "relaxed_in": "r²SCAN+rVV10", "starting_structure": "a measured one from the Crystallography Open Database"}, "values": {"filled_shells": {"C 2p": {"electrons_per_atom": 2.7, "centre_eV": -5.0, "lower_mark_eV": -9.8, "upper_mark_eV": -1.1}, "H 1s": {"electrons_per_atom": 0.7, "centre_eV": -5.54, "lower_mark_eV": -9.8, "upper_mark_eV": -2.9}, "O 2p": {"electrons_per_atom": 4.8, "centre_eV": -3.71, "lower_mark_eV": -7.1, "upper_mark_eV": -1.8}, "N 2p": {"electrons_per_atom": 3.6, "centre_eV": -3.44, "lower_mark_eV": -9.2, "upper_mark_eV": -0.4}, "S 3p": {"electrons_per_atom": 1.5, "centre_eV": -7.49, "lower_mark_eV": -10.7, "upper_mark_eV": -3.9}}, "shares_within_0.3_eV_of_the_valence_band_top_percent": {"N 2p": 45, "C 2p": 41, "H 1s": 3, "O 2p": 1, "the rest": 10}, "shares_within_0.3_eV_of_the_conduction_band_bottom_percent": {"C 2p": 56, "N 2p": 33, "O 2p": 6, "S 3p": 2, "the rest": 3}, "shares_of_the_highest_filled_state_percent": {"C 2p": 53, "N 2p": 37, "H 1s": 2, "O 2p": 1, "the rest": 7}, "shares_of_the_lowest_empty_state_percent": {"C 2p": 57, "N 2p": 32, "O 2p": 5, "S 3p": 2, "the rest": 3}}, "ground_state": {"method": "r²SCAN+rVV10", "program": "our DFT code", "energy_above_hull_meV_per_atom": 295, "magnetic_order": "none"}, "notes_on_the_results": {"notes": ["What a shell has below the lowest energy that is counted, as in the 2s bands of N, O and F, is left out, so its count can be short. That limit may run through a band here, so the marks and centres of S 3p may depend on it.", "The remaining notes are on the crystal's structure and ground state.", "In our tests on crystals of molecules, so narrow a gap in r²SCAN+rVV10 was typically 25 to 40% narrower than HSE06's, which may itself be too narrow."]}, "run_times": {"this_property": ["Our DFT code, r²SCAN+rVV10 single point with density of states (50 atoms, 45 k-points, 385-point k-mesh for the density of states): 2.8 min on 16 vCPUs (Intel Xeon)."]}}